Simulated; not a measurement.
{"title": "H₂O breaking the Ti–O back bond of (*O)₂TiF₂, on α-cristobalite SiO₂(101) with 4.9 single silanols per nm² (after 1 HF)", "sort": "cleavage of a back bond", "process": "chemical etching, by neutral molecules or atoms in a vacuum, with no ions, light or solvent", "equation": "(*O)₂TiF₂ + H₂O(g) → (*O)TiF₂(OH) + *OH", "notation": "A star marks an atom that is bound to the rest of the solid, a dot a dangling bond, and (g) one molecule or atom in the gas.", "surface": "α-cristobalite SiO₂(101) with 4.9 single silanols per nm². Ti took the place of the reacting Si atom. On the reacting Ti atom, F took the place of OH. The surface had already been through (*O)₃TiF + HF(g) → (*O)₂TiF₂···*OH. Each earlier step gave the lowest such product that a search found, whatever its barrier. The reacting atom also has a dative bond to *OH, which the step's equation leaves out.", "molecules": ["H₂O, water"], "series": [{"series": "A molecule breaks one of a surface atom's bonds (the proton's relay: none; the surface: α-cristobalite SiO₂(101) with 4.9 single silanols per nm²; the site: 1; the bond: to *O (a back bond); the atom's end groups: F₂; the atom's bonds to the solid: 2; the earlier steps: 1 × HF; the reacting element: Ti)", "what_changes": "the etchant", "here": "H₂O"}, {"series": "A molecule breaks one of a surface atom's bonds (the etchant: H₂O; the proton's relay: none; the surface: α-cristobalite SiO₂(101) with 4.9 single silanols per nm²; the site: 1; the bond: to *O (a back bond); the atom's end groups: F₂; the atom's bonds to the solid: 2; the earlier steps: 1 × HF)", "what_changes": "the reacting element", "here": "Ti"}, {"series": "A molecule breaks one of a surface atom's bonds (the etchant: H₂O; the proton's relay: none; the surface: α-cristobalite SiO₂(101) with 4.9 single silanols per nm²; the site: 1; the atom's end groups at first: F; the reacting element: Ti; the kind of bond: one to the solid; the earlier steps' gas: HF)", "what_changes": "the number of earlier steps on that atom", "here": "1, (*O)₂TiF₂, bond to *O (a back bond)"}], "method": {"slab": "The slab was cut from the bulk crystal, with two sheets of tetrahedra. Its lowest layers are held at the bulk's places, and their cut bonds are capped with H. Its top was annealed with the learned potential PET-MAD-S 1.6, and r²SCAN+rVV10 then chose among several forms. For this record DFT relaxed all but the 40 held atoms of the slab's 113 (TiSi₃₁H₁₆O₆₃F₂), in a periodic cell of 12.86 by 12.86 Å at 99° (1.63 nm²) that is 22.5 Å high. The cell's sides and the held atoms' places were set beforehand, with our DFT code, another plane-wave PAW code.", "dft": "Plane-wave PAW DFT in VASP 6.6.1, with a cutoff of 500 eV, the Γ point alone, Gaussian smearing of 0.01 eV and a dipole correction. Each gas is one molecule in a box, at the same cutoff. The PAW datasets are VASP's F_GW_new, H_GW, O_GW_new, Si and Ti_sv_GW, whose projectors are applied in real space on slabs. Structures were converged on r²SCAN+rVV10's own forces, to 0.03 eV/Å unless a doubt says otherwise, by our optimiser, in which a learned potential only chooses the next point. Each energy is then a single point from a fresh start, with its total moment held at a whole number. Where a closed shell on a slab had orbitals that polarise easily, or a narrow gap, a start with opposed moments was tried too, and a triplet if that won, if the gap was narrow or, in r²SCAN+rVV10, if one atom had filled and empty levels close together. A molecule with a small gap was tried at other total moments. Other methods began from r²SCAN+rVV10's moments, and on a slab kept an open shell's total. The lowest state is given, and that search can miss a lower one. The values in HSE06-D3(BJ), rev-vdW-DF2 and RPBE are such single points on r²SCAN+rVV10's structures, and not those methods' own minima or saddles. RPBE has no dispersion term, so can put a state that dispersion binds, as it does a large adsorbed molecule, far too high. Short launches in RPBE start each run, seed its spins, and print the charges of r²SCAN+rVV10's orbitals, which they then hold still. Their energies and forces, of which VASP can warn, aren't used. HSE06's exact exchange is on VASP's coarser grid (PRECFOCK = Fast), which by an estimate puts about 1% of such cases off by 0.02 to 0.05 eV, or over 10% of a small value.", "search": "Paths were searched with the potential PET-MAD (PET-MAD-S 1.6, learned from r²SCAN without spin), with D3(BJ) added. From 2 choices of reacting atoms it relaxed 172 poses with the bonds half made, tried to climb from 22 of them to saddles, and drove the bonds from 16 other starts, and found 33 paths, repeats included. 3 of the lowest paths were then tried in DFT. The record gives one that runs downhill from the gas if there is one, and otherwise the lowest, preferring those without side reactions. Each saddle has a negative curvature in DFT, and was followed down on both sides. A lower path, or another reaction altogether, may exist. Any barrier between the gas and the path's start wasn't searched for in DFT. Beside those counts, a second search from 32 new starts, with another learned potential, offered DFT one further path. The lowest product was also sought by a second search, from new starts.", "clusters": "A value “on a cluster” is the slab's in HSE06-D3(BJ), plus the named method's less HSE06-D3(BJ)'s on H14F2O5Si3Ti, which is cut from each structure around the reacting atoms, with H on its 10 cut bonds. A gas is its own cluster. Those runs are PySCF's, all-electron and scalar-relativistic (X2C), with density fitting and no counterpoise correction. The functionals are in x2c-TZVPPall with added diffuse functions, and the VV10 and rVV10 terms are evaluated on densities that were converged without them. Whatever the cluster leaves out, such as most of a molecule's binding by dispersion, stays the hybrid's. As a test of the cut, the change from r²SCAN+rVV10 to HSE06-D3(BJ) in the barrier differs by 0.02 eV between cluster and slab, or 3% of that value. In six steps of deposition, ωB97M-V's values on a cluster lay a mean 0.07 eV (6%) from its values on the whole slab in our DFT code, mostly binding more, and 0.19 eV (25%) for one adsorption.", "zero_point_terms": "They are harmonic, from the vibrations of 11 atoms at and around the reacting bonds, with all the others held. DFT's are from central differences of 0.03 Å, which soften the turning of an X–H, so that a free H₂'s or HF's reads up to about 200i cm⁻¹. "}, "known_errors": ["Where 17 saddles from the same search were set against experiments, mostly for small molecules on silicon and metals, r²SCAN+rVV10's energy from the gas was off by 0.38 eV on average (70% of their mean size), and too low in 16. Against seven measured activation energies of eliminations from silanes, halodisilanes and germanes in the gas, r²SCAN+rVV10 with zero-point terms was off by 0.18 eV on average (8%), and missed our mark on the changes between like reactions (0.28 eV off, or about 100% of their mean size). On those molecules ωB97M-V (7%) and CCSD(T) (5%) met our marks. The highest step of one atom's removal didn't predict the measured activation energies of eight whole etches of Si and SiO₂, and missed our mark. Three of those, all by halogens or their atoms, had a stage for which no path to a stable product was found, and the other five were off by 0.8 eV on average (about 80%). These checks, and any counts of repeated searches, are from calculations in our DFT code, another code. The quickest 26 of 28 steps that were searched afresh in both codes had the same sort of outcome, though in one a search found only a part of the path. Their r²SCAN+rVV10 barriers and other energies differed by a mean 0.018 eV (under 2%), and by at most 0.05 eV but for two reaction energies (0.13 and 0.28 eV), whose searches probably found different products. The other 2 weren't compared.", "In a random 44 steps with a whole barrier, a harder search from another seed moved that by a mean 0.04 eV (3%), and lowered no highest saddle by over 0.05 eV, but in two it found only a barrier 0.3 or 0.5 eV (5 or 48%) higher. Of eight with a partial or stray path, it lowered one by 1.05 eV (75% of those barriers' mean). Of 11 with no barrier, it gave a saddle in one. ", "Energies are electronic ones, extrapolated to no smearing, with no zero-point, thermal or entropy terms and no spin–orbit coupling. They hold for this slab and coverage, and the slab's size wasn't varied for this case.", "A surface that earlier steps prepared may not be in its lowest form. "], "reacting_bonds": {"mechanism_searched": "The reacting Ti atom gains OH, and the O atom from which it parts gains H.", "site_and_mechanism": "directly", "bonds_to_form": ["Ti81–O114", "O85–H115"], "bonds_to_break": ["O114–H115", "Ti81–O85"]}, "outcome": "Two saddles were found on the path.", "values": [{"quantity": "barrier", "definition": "The energy of saddle 2 less that of the adsorbed complex. It's the path's largest rise from a minimum to a later saddle. The path itself starts 0.12 eV above the latter, and no barrier between those two was calculated. Each method takes its own largest such value, among the sound states that it calculated, so in ωB97M-V on a cluster it's from the adsorbed complex to saddle 1.", "eV": {"r²SCAN+rVV10": 0.94, "HSE06-D3(BJ)": 0.93, "rev-vdW-DF2": 0.91, "RPBE": 0.92, "ωB97M-V on a cluster": 0.98}, "agreement": "The slab's 3 methods with dispersion span 0.03 eV, or 3% of r²SCAN+rVV10's value.", "zero_point_term_to_add_eV": {"r²SCAN+rVV10": -0.04}}, {"quantity": "saddle's energy from the gas", "definition": "The energy of saddle 2 less that of the reactants apart. It's negative where the saddle lies below the gas's level. Each method takes its own largest such value, among the sound states that it calculated, so in ωB97M-V on a cluster it's from the reactants apart to saddle 1.", "eV": {"r²SCAN+rVV10": 0.16, "HSE06-D3(BJ)": 0.32, "rev-vdW-DF2": 0.29, "RPBE": 0.82, "ωB97M-V on a cluster": 0.3}, "agreement": "The slab's 3 methods with dispersion agree on the sign, and span 0.16 eV, or 100% of r²SCAN+rVV10's value. RPBE, without dispersion, has the same sign as r²SCAN+rVV10.", "zero_point_term_to_add_eV": {"r²SCAN+rVV10": 0.07}}, {"quantity": "reverse barrier", "definition": "The energy of saddle 2 less that of the path's end. It's the largest such rise on the way back from the path's end. Each method takes its own largest such value, among the sound states that it calculated, so in ωB97M-V on a cluster it's from the path's end to saddle 1.", "eV": {"r²SCAN+rVV10": 0.18, "HSE06-D3(BJ)": 0.22, "rev-vdW-DF2": 0.23, "RPBE": 0.41, "ωB97M-V on a cluster": 0.21}, "agreement": "The slab's 3 methods with dispersion span 0.05 eV, or 28% of r²SCAN+rVV10's value.", "zero_point_term_to_add_eV": {"r²SCAN+rVV10": 0.0}}, {"quantity": "adsorption energy", "definition": "The energy of the adsorbed complex less that of the reactants apart. It's negative where the gas binds, before it reacts. Only places near the reacting sites were searched.", "eV": {"r²SCAN+rVV10": -0.78, "HSE06-D3(BJ)": -0.62, "rev-vdW-DF2": -0.62, "RPBE": -0.1, "ωB97M-V on a cluster": -0.68}, "agreement": "The slab's 3 methods with dispersion agree on the sign, and span 0.16 eV, or 21% of r²SCAN+rVV10's value. RPBE, without dispersion, has the same sign as r²SCAN+rVV10.", "zero_point_term_to_add_eV": {"r²SCAN+rVV10": 0.11}}, {"quantity": "reaction energy", "definition": "The energy of the path's end less that of the reactants apart. It's negative where the step releases energy. The product is the minimum in which this path ends, and may not be the lowest.", "eV": {"r²SCAN+rVV10": -0.02, "HSE06-D3(BJ)": 0.1, "rev-vdW-DF2": 0.06, "RPBE": 0.41, "ωB97M-V on a cluster": 0.09}, "agreement": "The slab's 3 methods with dispersion lie on both sides of zero, and span 0.12 eV.", "zero_point_term_to_add_eV": {"r²SCAN+rVV10": 0.07}}, {"quantity": "reaction energy to the lowest product found", "definition": "The same equation's energy, to the lowest product of a separate search over sites and conformers, which a learned potential proposed and DFT relaxed. No path to that product was calculated. This case's series take this value. Its route or site: directly. In it Ti81 is bonded to O114, F112, F111, O78 and O98; O85 is bonded to H115 and Si61; O114 is bonded to H116 and Ti81; H115 is bonded to O85. The lowest product also has Ti81–O98 formed, and O57–Ti81 parted, which its energy includes.", "eV": {"r²SCAN+rVV10": -0.07, "HSE06-D3(BJ)": 0.03, "rev-vdW-DF2": -0.02, "RPBE": 0.38}, "agreement": "The slab's 3 methods with dispersion lie on both sides of zero, and span 0.10 eV. RPBE, without dispersion, has the opposite sign to r²SCAN+rVV10."}], "rate_constants": {"about": "log₁₀ of rates in s⁻¹ over one saddle at one site, by harmonic transition-state theory. Each takes its method's energies, and r²SCAN+rVV10's quantum vibrations of the atoms that the zero-point terms cover, with those under 50 cm⁻¹ raised to that. The spread is that of the methods with dispersion. It isn't the whole error, since tunnelling, other paths, anharmonic motion and the other atoms' entropy are left out. None is given where a barrier is too low for the theory, or from a molecule that the method binds by under 3kT. They haven't been checked against measurements, and aren't rates of growth or etching.", "tables": [{"of": "From the gas over saddle 2. It's for a free site and an ideal gas at 1 Torr, and holds while adsorbed molecules mostly desorb again. None is given where they would mostly fill the site.", "rates": [{"celsius": 25, "log10_per_second": {"r²SCAN+rVV10": null, "HSE06-D3(BJ)": -4.4, "rev-vdW-DF2": -4.0, "RPBE": -12.9, "ωB97M-V on a cluster": -3.9}}, {"celsius": 250, "log10_per_second": {"r²SCAN+rVV10": -0.3, "HSE06-D3(BJ)": -1.8, "rev-vdW-DF2": -1.6, "RPBE": -6.7, "ωB97M-V on a cluster": -1.5}, "spread_in_decades": 1.5}, {"celsius": 600, "log10_per_second": {"r²SCAN+rVV10": 0.6, "HSE06-D3(BJ)": -0.3, "rev-vdW-DF2": -0.2, "RPBE": -3.2, "ωB97M-V on a cluster": -0.1}, "spread_in_decades": 0.9}]}, {"of": "From the adsorbed complex over saddle 2. The molecule can desorb instead, so this doesn't rank gases by how readily they react.", "rates": [{"celsius": 25, "log10_per_second": {"r²SCAN+rVV10": -3.0, "HSE06-D3(BJ)": -2.8, "rev-vdW-DF2": -2.4, "RPBE": null, "ωB97M-V on a cluster": -3.4}, "spread_in_decades": 1.0}, {"celsius": 250, "log10_per_second": {"r²SCAN+rVV10": 3.5, "HSE06-D3(BJ)": 3.6, "rev-vdW-DF2": 3.9, "RPBE": null, "ωB97M-V on a cluster": 3.3}, "spread_in_decades": 0.6}, {"celsius": 600, "log10_per_second": {"r²SCAN+rVV10": 7.0, "HSE06-D3(BJ)": 7.1, "rev-vdW-DF2": 7.2, "RPBE": null, "ωB97M-V on a cluster": 6.9}, "spread_in_decades": 0.3}]}, {"of": "Backwards from the path's end over saddle 2.", "rates": [{"celsius": 25, "log10_per_second": {"r²SCAN+rVV10": 9.1, "HSE06-D3(BJ)": 8.4, "rev-vdW-DF2": 8.2, "RPBE": 5.1, "ωB97M-V on a cluster": 8.8}, "spread_in_decades": 0.9}, {"celsius": 250, "log10_per_second": {"r²SCAN+rVV10": 10.4, "HSE06-D3(BJ)": 10.0, "rev-vdW-DF2": 9.9, "RPBE": 8.1, "ωB97M-V on a cluster": 10.2}, "spread_in_decades": 0.5}, {"celsius": 600, "log10_per_second": {"r²SCAN+rVV10": 11.1, "HSE06-D3(BJ)": 10.8, "rev-vdW-DF2": 10.8, "RPBE": 9.7, "ωB97M-V on a cluster": 11.0}, "spread_in_decades": 0.3}]}]}, "states": {"about": "All of these are r²SCAN+rVV10's, unless a key names another method. An atom's number is its place in the cell, and a bonded neighbour is any atom within about 1.3 times the sum of the covalent radii, which at a saddle can be a mere contact. Energies count from the surface before the step, with any arriving gas far away. An imaginary wavenumber is from DFT's curvature along a direction that the optimiser's model gave, so its size is roughly a lower limit. Stiff vibrations are the harmonic ones above 1300 cm⁻¹, of the atoms around the reacting bonds alone. A slab's gap and edges are those of the whole thin slab at its k-points, surface states and underside included, so they aren't the material's own. Where a molecule has no bound empty level, its LUMO is a state of its box. The dipole is the whole cell's, and is positive where its positive end is on top. Bader's charges are from VASP's smooth valence density, in basins that critic2 found, and in tests lay up to 0.23 e from those of our DFT code (about 6% of Si's, and 10% of H's). ", "in_order": [{"state": "the surface before the step", "is": "a minimum", "lengths_Å": {"Ti81–O85": 1.8}, "stiff_vibrations_per_cm": [3675], "bonded_neighbours_Å": {"Ti81": "F111 1.76, F112 1.82, O78 1.80, O85 1.80, O57 2.28", "O85": "Si61 1.61, Ti81 1.80"}, "bader_charges_e": {"Ti81": 2.39, "O85": -1.37}, "gap_eV": {"r²SCAN+rVV10": 4.55, "HSE06-D3(BJ)": 6.01}, "band_edges_from_the_vacuum_eV": {"r²SCAN+rVV10": {"highest_filled": -8.3, "lowest_empty": -3.74}, "HSE06-D3(BJ)": {"highest_filled": -9.24, "lowest_empty": -3.23}}, "dipole_e_Å": -0.35, "angles_deg": {"Ti81–O85–Si61": 154}}, {"state": "the arriving gas", "is": "a molecule of H₂O", "lengths_Å": {"O114–H115": 0.96}, "stiff_vibrations_per_cm": [1629, 3778, 3882], "bonded_neighbours_Å": {"O114": "H115 0.96, H116 0.96", "H115": "O114 0.96"}, "bader_charges_e": {"O114": -1.25, "H115": 0.62}, "homo_lumo_gap_eV": {"r²SCAN+rVV10": 7.19, "HSE06-D3(BJ)": 7.95}}, {"state": "the adsorbed complex", "is": "a minimum off the path, the lowest that was found with the gas whole, which may lie at another site", "energy_eV": -0.78, "lengths_Å": {"O114–H115": 0.97, "O114–Ti81": 2.19, "H115–Ti81": 2.7}, "stiff_vibrations_per_cm": [1619, 3672, 3719, 3804], "bonded_neighbours_Å": {"Ti81": "F111 1.76, F112 1.88, O78 1.81, O85 1.84, O114 2.19, O57 2.33", "O114": "H115 0.97, H116 0.97, Ti81 2.19", "H115": "O114 0.97"}, "bader_charges_e": {"Ti81": 2.42, "O114": -1.33, "H115": 0.71, "sum over the atoms from the gas": 0.07}, "gap_eV": {"r²SCAN+rVV10": 4.59, "HSE06-D3(BJ)": 6.03}, "dipole_e_Å": -0.39}, {"state": "the path's start", "is": "a minimum", "energy_eV": -0.66, "lengths_Å": {"Ti81–O114": 2.25, "O85–H115": 2.47, "O114–H115": 0.97, "Ti81–O85": 1.84}}, {"state": "saddle 1", "is": "a saddle", "energy_eV": 0.14, "lengths_Å": {"Ti81–O114": 1.98, "O85–H115": 1.11, "O114–H115": 1.32, "Ti81–O85": 2.11}, "angles_deg": {"H115–O114–Ti81": 77, "O85–Ti81–O114": 68, "O114–H115–O85": 139, "Ti81–O85–H115": 75}, "imaginary_wavenumber_per_cm": 539, "stiff_vibrations_per_cm": [1870, 3695, 3822], "bonded_neighbours_Å": {"Ti81": "F111 1.77, F112 1.82, O78 1.82, O114 1.98, O85 2.11, O57 2.27", "O85": "H115 1.11, Si61 1.63, Ti81 2.11", "O114": "H116 0.96, Ti81 1.98", "H115": "O85 1.11"}, "bader_charges_e": {"Ti81": 2.42, "O85": -1.47, "O114": -1.26, "H115": 0.66, "sum over the atoms from the gas": 0.06}, "gap_eV": {"r²SCAN+rVV10": 4.16, "HSE06-D3(BJ)": 5.61}, "dipole_e_Å": -0.19}, {"state": "intermediate 1", "is": "a minimum", "energy_eV": -0.03, "lengths_Å": {"Ti81–O114": 1.84, "O85–H115": 0.98, "O114–H115": 1.84, "Ti81–O85": 2.23}}, {"state": "saddle 2", "is": "a saddle", "energy_eV": 0.16, "lengths_Å": {"Ti81–O114": 1.83, "O85–H115": 0.98, "O114–H115": 1.72, "Ti81–O85": 3.04}, "angles_deg": {"H115–O114–Ti81": 98, "O85–Ti81–O114": 58, "O114–H115–O85": 144, "Ti81–O85–H115": 59}, "stiff_vibrations_per_cm": [3474, 3579, 3691], "bonded_neighbours_Å": {"Ti81": "F111 1.76, F112 1.79, O114 1.83, O78 1.84, O57 2.42", "O85": "H115 0.98, Si61 1.60", "O114": "H116 0.97, Ti81 1.83", "H115": "O85 0.98"}, "bader_charges_e": {"Ti81": 2.38, "O85": -1.5, "O114": -1.19, "H115": 0.68, "sum over the atoms from the gas": 0.15}, "gap_eV": {"r²SCAN+rVV10": 4.13, "HSE06-D3(BJ)": 5.62}, "dipole_e_Å": -0.26}, {"state": "the path's end", "is": "a minimum", "energy_eV": -0.02, "lengths_Å": {"Ti81–O114": 1.83, "O85–H115": 0.97, "O114–H115": 1.74, "Ti81–O85": 3.43}, "stiff_vibrations_per_cm": [3419, 3563, 3790], "bonded_neighbours_Å": {"Ti81": "F111 1.80, F112 1.81, O78 1.80, O114 1.83, O98 2.28", "O85": "H115 0.97, Si61 1.61", "O114": "H116 0.96, Ti81 1.83", "H115": "O85 0.97"}, "bader_charges_e": {"Ti81": 2.37, "O85": -1.51, "O114": -1.18, "H115": 0.71, "sum over the atoms from the gas": 0.18}, "gap_eV": {"r²SCAN+rVV10": 3.91, "HSE06-D3(BJ)": 5.34}, "dipole_e_Å": 0.17, "other_bonds_since_the_reactants": "Ti81–O98 formed, and O57–Ti81 parted"}]}, "structures": {"about": "Positions in Å of the reacting groups and the atoms that hold them, with the vacuum along +z. The minima and saddles are r²SCAN+rVV10's. The slab is periodic in its plane, so two bonded atoms may be printed a cell apart.", "the path's start": "O57 5.39 11.33 11.56; Si61 7.38 14.15 11.86; O78 3.58 13.15 12.48; Ti81 4.93 12.48 13.47; O85 6.32 13.53 12.89; O98 1.40 11.22 13.87; F111 4.48 13.23 15.02; F112 4.24 10.79 13.88; O114 6.61 11.57 14.66; H115 7.44 12.03 14.50; H116 6.45 11.59 15.61", "saddle 1": "O57 5.41 11.25 11.66; Si61 7.44 14.16 11.83; O78 3.68 13.12 12.44; Ti81 4.84 12.30 13.59; O85 6.44 13.53 12.95; O98 1.30 11.21 13.86; F111 4.26 13.13 15.04; F112 4.08 10.69 13.94; O114 6.56 11.80 14.43; H115 6.89 12.86 13.73; H116 6.63 11.78 15.39", "saddle 2": "O57 5.20 11.15 11.66; Si61 7.46 14.30 11.81; O78 3.55 12.98 12.49; Ti81 4.27 11.88 13.77; O85 6.36 13.92 12.91; O98 1.41 11.35 13.72; F111 3.58 12.63 15.20; F112 3.86 10.14 13.94; O114 6.01 11.78 14.31; H115 6.55 13.26 13.60; H116 6.62 11.16 13.87", "the path's end": "O57 5.12 11.01 11.67; Si61 7.44 14.08 11.83; O78 3.37 12.92 12.62; Ti81 3.51 12.08 14.20; O85 6.32 13.27 12.65; O98 1.45 11.27 13.68; F111 2.50 12.93 15.42; F112 3.75 10.32 14.53; O114 5.15 12.56 14.85; H115 6.18 13.21 13.61; H116 5.60 12.02 15.50"}, "run_times": ["search for the lowest product with the learned potential PET-MAD and D3(BJ), 4 runs (113 to 116 atoms): 308 to 733 s each on 16 vCPUs (AMD EPYC).", "relaxations with the learned potential PET-MAD and D3(BJ) (113 atoms): 466 s on 8 vCPUs (AMD EPYC).", "search for the step's paths with the learned potential PET-MAD and D3(BJ) (116 atoms): 5,107 s on 16 vCPUs (AMD EPYC).", "starts for a second search with the learned potential PET-MAD and D3(BJ) (116 atoms): 502 s on 8 vCPUs (AMD EPYC).", "searches for saddles and their ends with a learned potential, and not DFT (116 atoms): 80 s on one shared H100.", "single points on a second search's paths with the learned potential PET-MAD and D3(BJ) (116 atoms): 91 s on 4 vCPUs (AMD EPYC).", "first guesses at the step's saddles with the learned potential PET-MAD and D3(BJ) (116 atoms): 464 s on 16 vCPUs (AMD EPYC).", "relaxations with a learned potential, and not DFT (116 atoms): 86 s on one shared H100.", "checks of the proposed structures with the learned potential PET-MAD and D3(BJ) (116 atoms): 25 s on 8 vCPUs (AMD EPYC).", "single points of a molecule or a capped cluster in HSE06-D3(BJ), ωB97M-V, r²SCAN+rVV10, in a triple-zeta basis, in PySCF, 5 runs (22 to 25 atoms): 169 to 225 s each on 16 vCPUs (AMD EPYC).", "single points of a molecule or a capped cluster in HSE06-D3(BJ), ωB97M-V, r²SCAN+rVV10, in a triple-zeta basis, in PySCF (3 atoms): 12 s on 8 vCPUs (AMD EPYC)."]}